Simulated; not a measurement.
{"formula": "MgPdPt2B", "space_group": "P4/mmm", "property": "plasma frequency and Fermi velocity", "method": {"name": "r²SCAN", "program": "The DFT code and BoltzTraP2 26.3.1", "known_error": "In our tests on 28 metals, its plasma frequencies missed the measured ones by 13% in the median and were mostly too high, most of all in the magnets Fe and FeSn, at 1.7 and 2.6 times the measured."}, "notes": ["BoltzTraP2 interpolated the bands from 252 irreducible k-points. The sums over the Fermi surface are at 300 K, without spin–orbit coupling. The plasma frequency is Drude's, unscreened. All electrons are taken to have one mean free path λ, which isn't calculated. Correlations that make electrons heavier are left out."], "values": {"plasma_frequency_eV": 4.32, "rms_fermi_velocity_1e5_m_per_s": 4.57, "resistivity_times_mean_free_path_1e-16_ohm_m2": 14.1, "lowest_plasma_frequency_eV": 4.15, "highest_plasma_frequency_eV": 4.64, "resistivity_times_mean_free_path_along_best_axis_1e-16_ohm_m2": 13.0, "resistivity_times_mean_free_path_along_worst_axis_1e-16_ohm_m2": 14.7}, "structure": {"cell": {"a": 4.132, "c": 4.257}, "sites": [["Mg", "1a", 0, 0, 0], ["Pd", "1c", 0.5, 0.5, 0], ["Pt", "2e", 0, 0.5, 0.5], ["B", "1d", 0.5, 0.5, 0.5]], "relaxed_in": "r²SCAN", "starting_structure": "a calculated one from the Alexandria database"}, "ground_state": {"method": "r²SCAN", "program": "dft", "energy_above_hull_meV_per_atom": 99, "magnetic_order": "none"}, "notes_on_the_results": {"notes": ["The plasma frequency is 4.15 eV in the ab plane and 4.64 along c, with a root mean square of 4.32. On their own k-mesh, these sums have 0.50 states per eV and atom at the Fermi level.", "The resistivity times λ is 14.7 × 10⁻¹⁶ Ω m² in the ab plane and 13.0 along c, with a harmonic mean of 14.1."]}, "run_times": {"this_property": ["r²SCAN single point with band energies, 3 runs (5 atoms, 588 k-points): from 8 s (bands at 105 k-points) to 13 s (bands at 320 k-points) on 4 vCPUs (AMD EPYC), summing to 31 s.", "BoltzTraP2, band interpolation and Boltzmann transport, 2 runs (5 atoms, 2 bands): 5 s (105 irreducible k-points) and 6 s (252 irreducible k-points) on 4 vCPUs (Intel Xeon).", "Together these used 2.8 vCPU-minutes."]}}